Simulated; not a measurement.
{"formula": "BaSrAuGa", "space_group": "Amm2", "property": "optical response and colour of a metal", "method": {"name": "r²SCAN", "program": "dft", "known_error": "In our tests on 21 metals, its reflectance near 633 nm missed the measured one by 4 percentage points in the median, but by 19 to 28 in copper, TiN and AuAl₂, and in an earlier test by 38 in VN."}, "notes": ["The spectrum is that of independent particles, without local fields or spin–orbit coupling. The free electrons' damping isn't calculated, but taken as 0.1 eV. The transitions between bands are smeared by 0.1 eV, and their lifetimes, which would smooth peaks and dips, are left out.", "A reflectance is a flat surface's at normal incidence, and the colour is that of its mirror reflection in daylight. They and ε are means over polarisations. The film is free-standing and has that mean ε, and the sunlight is AM1.5G. The sphere is far smaller than the wavelength, and a value for a range is a mean over photon energy.", "r²SCAN puts the filled d bands of Au too high, so any transitions from them begin too low, in a true metal by some tenths of an eV.", "The lowest plasmon is taken as the first energy at which ε₁ rises through zero with an ε₂ under 2, or under 5 if that zero is sharp. The strongest peak of energy loss can lie far higher. Over 8 eV ε₁ often grazes zero, so the plasmon can be many eV wide, and another zero could have counted. Its energy hasn't been tested against measurement."], "values": {"unscreened_plasma_energy_of_free_electrons_eV": 3.14, "least_unscreened_plasma_energy_over_polarisations_eV": 1.86, "polarisation_of_plasmon_and_onset": "along a", "lowest_plasmon_eV": 8.39, "interband_onset_eV": null, "reflectance_percent": {"450 nm": 41, "550 nm": 45, "633 nm": 49, "650 nm": 51}, "permittivity_at_633_nm": {"ε1": -2.4, "ε2": 9.0}, "interband_ε2": {"0.5 eV": 42, "0.75 eV": 28, "1 eV": 18, "1.25 eV": 16, "1.5 eV": 17, "2 eV": 9.0, "3 eV": 5.6, "5 eV": 5.4}, "plasmonic_quality_−ε1/ε2_at_633_nm": 0.26, "colour_CIELAB": {"L*": 73, "a*": 2, "b*": 6, "C*": 6}, "sunlight_absorbed_by_an_opaque_piece_percent": 47, "daylight_through_a_10_nm_film_percent": 43, "width_of_hyperbolic_range_eV": 0.0, "absorption_of_a_small_sphere_in_water_um2_per_um3": {"400 to 700 nm": 30, "700 to 1350 nm": 8.3}, "mean_interband_ε2_from_800_to_2500_nm": 23}, "structure": {"cell": {"a": 4.671, "b": 4.936, "c": 11.295}, "sites": [["Ba", "2a", 0, 0, 0], ["Sr", "2b", 0.5, 0, 0.2905], ["Au", "2b", 0.5, 0, 0.5987], ["Ga", "2a", 0, 0, 0.7016]], "relaxed_in": "r²SCAN", "starting_structure": "a calculated one from the Alexandria database"}, "ground_state": {"method": "r²SCAN", "program": "dft", "energy_above_hull_meV_per_atom": 74, "magnetic_order": "none"}, "notes_on_the_results": {"notes": ["The free electrons' plasma energy is 3.14 eV (4.3 along a, 2.8 along b and 1.9 along c). The plasmon is given for light polarised along a, where the crystal conducts best. That polarisation's ε₁ first rises through zero at 2.89 eV, but with an ε₂ of 6.7 that is too damped to count as a plasmon. The lowest zero that is sharp, or has little loss, is the plasmon at 8.39 eV. By axis, the lowest plasmons are: none under 8 eV (a zero at 2.89 eV is too damped) along a, 7.80 eV (a zero at 1.90 eV is too damped) along b and 3.22 eV (a zero at 0.36 eV is too damped) along c.", "Up to 8 eV, the mean ε₂ of the transitions between bands has a local peak of 5.8 at 4.9 eV. For light polarised along a, the ε₂ of the transitions between bands is already over 1 at 0.3 eV, the lowest energy that is looked at, so no onset is given. A clear window, in which it stays under 1 just above the plasmon, is looked for only where the plasmon lies under 5 eV.", "At 633 nm, by axis, ε is −6.9 + 5.6i along a, 0.84 + 5.3i along b and −1.0 + 16i along c. Depending on the polarisation, it reflects 66% along a, 29% along b and 52% along c, a contrast of 38 points by the unrounded values.", "Between 0.5 and 5 eV, a small sphere of it in water absorbs with its most prominent peak at 4.41 eV, where its cross-section for each volume is 99 μm² per μm³ and ε is −2.7 + 2.4i for the polarisation that absorbs most. The sphere's plasmon needs ε₁ near −3.5 and a small ε₂.", "From 1.90 eV to 5.04 eV, ε₁ is negative for one polarisation and positive for another, and that is the widest of several such stretches. But to count as hyperbolic it has to be larger in size than ε₂ in both, and no such range is 0.05 eV wide. Within that stretch it comes nearest at 4.16 eV, where ε is −0.17 + 5.9i along a, 3.8 + 4.9i along b and −4.2 + 4.9i along c."]}, "run_times": {"this_property": ["r²SCAN single point with independent-particle optics (4 atoms, 504 k-points, 252-point k-mesh for the optics, 73 bands, k·p interpolation between the k-points): 44 s on 4 vCPUs (AMD EPYC)."]}}